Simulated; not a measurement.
{"formula": "Ba3Ru2O7", "space_group": "I4/mmm", "property": "electric field gradients and quadrupole couplings", "method": {"name": "r²SCAN", "program": "dft", "known_error": "In our tests on 74 crystals, none a known magnet or with a U, 83 quadrupole couplings lay typically 10% from the measured ones, but small ones can be far off, and in four salts with nearly degenerate d orbitals Fe's Mössbauer splittings were mostly 1.6 to 3 times too large."}, "notes": ["The gradients are for atoms at rest. Vzz is the tensor's principal value of largest size. A coupling is the size of eQVzz/h, for the isotope's tabulated quadrupole moment Q (Stone, IAEA, INDC(NDS)-0833, 2021). A site's number counts its element's sites in the structure's order.", "The gradients are those of the magnetic state, whose order, uneven filling of the orbitals or slight distortion can give a site a gradient or an asymmetry that the structure's symmetry forbids. Where it makes a site's atoms differ, the largest is given. An NQR line leaves out the hyperfine field of that order, which would split it.", "The remaining notes are on the crystal's structure and ground state.", "Without a U, r²SCAN can turn an insulating oxide or halide with moments into a metal.", "r²SCAN can give a metal moments that are too large, or that the real one lacks, and can choose the wrong order."], "caution": "Some of these results are doubtful; see the notes after them.", "structure": {"cell": {"a": 4.032, "c": 21.226}, "sites": [["Ba", "2a", 0, 0, 0], ["Ba", "4e", 0, 0, 0.1833], ["Ru", "4e", 0, 0, 0.4051], ["O", "2b", 0, 0, 0.5], ["O", "4e", 0, 0, 0.3112], ["O", "8g", 0, 0.5, 0.095]], "relaxed_in": "r²SCAN", "starting_structure": "a calculated one, made by putting other elements into a structure from the Materials Project or the Crystallography Open Database and relaxing it with the learned potential PET-OMat"}, "values": {"sites": {"Ba1": {"Vzz_1e21_V_per_m2": 0.92, "asymmetry": 0.0, "isotope": "137Ba", "quadrupole_coupling_size_MHz": 5.27, "highest_NQR_line_MHz": 2.63}, "Ba2": {"Vzz_1e21_V_per_m2": -1.13, "asymmetry": 0.0, "isotope": "137Ba", "quadrupole_coupling_size_MHz": 6.45, "highest_NQR_line_MHz": 3.23}, "Ru": {"Vzz_1e21_V_per_m2": -2.36, "asymmetry": 0.0, "isotope": "101Ru", "quadrupole_coupling_size_MHz": 26.3, "highest_NQR_line_MHz": 7.88}, "O1": {"Vzz_1e21_V_per_m2": 8.21, "asymmetry": 0.0, "Vzz_axis": "along c (towards a neighbouring Ru)", "isotope": "17O", "quadrupole_coupling_size_MHz": 5.08, "highest_NQR_line_MHz": 1.52}, "O2": {"Vzz_1e21_V_per_m2": 7.72, "asymmetry": 0.0, "Vzz_axis": "along c (towards a neighbouring Ru)", "isotope": "17O", "quadrupole_coupling_size_MHz": 4.78, "highest_NQR_line_MHz": 1.43}, "O3": {"Vzz_1e21_V_per_m2": 11.3, "asymmetry": 0.01, "Vzz_axis": "at right angles to c (towards a neighbouring Ru)", "isotope": "17O", "quadrupole_coupling_size_MHz": 6.99, "highest_NQR_line_MHz": 2.1}}}, "ground_state": {"method": "r²SCAN", "program": "dft", "energy_above_hull_meV_per_atom": 10, "magnetic_order": "ferromagnetic", "kind_of_order_is_decided_in_this_method": false}, "notes_on_the_results": {"notes": ["By Löwdin's projections, O1's p orbital along the axis of Vzz holds 1.52 electrons, and the two across it 1.69 each on average; O2's p orbital along the axis of Vzz holds 1.51 electrons, and the two across it 1.71 each on average; O3's p orbital along the axis of Vzz holds 1.47 electrons, and the two across it 1.72 each on average. These counts move charge from anions to cations, so they compare only between sites with like neighbours, and to about 0.03 electron. In our tests such counts followed large changes of a gradient, but not always those of about 10%.", "At Ba1, Ba2 and Ru, a coarser mesh of k-points may change the gradient by up to a quarter, or by 0.04 × 10²¹ V/m² where it is small.", "The remaining notes are on the crystal's structure and ground state.", "The magnetic order is undecided, since the lowest states are too close to rank with confidence.", "The ground state leaves out spin–orbit coupling, which is strong on Ru, and can change or remove the moments, and with them the order and any gap."]}, "run_times": {"this_property": ["r²SCAN single point with electric field gradients, 2 runs (12 atoms, spin-polarised): 15 s (576 k-points) and 23 s (1,024 k-points) on 16 vCPUs (AMD EPYC).", "r²SCAN single point (12 atoms, 576 k-points, spin-polarised): 20 s on 16 vCPUs (AMD EPYC).", "Together these used 15 vCPU-minutes."]}}